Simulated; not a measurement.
{"formula": "Mg4ZnSe5", "space_group": "R3m", "property": "point defect", "of": {"defect": "Mg vacancy", "site": ["Mg", "3a", 0, 0, 0.4011]}, "method": {"name": "r²SCAN+rVV10 supercell at one k-point, searched from several starting structures in PBEsol, corrected for its size, and set against HSE06's band edges", "program": "VASP 6.6.1, with our DFT code for the band edges and the permittivity, and pydefect 0.10.1 for the correction", "known_error": "This sort of defect wasn't checked systematically, but donors' levels deeper than 0.1 eV were 0.4 eV from measured ones on average, and anion vacancies' 0.6 eV, and localised holes were up to 0.8 eV too deep; formation energies were 0.5 eV off for Schottky and Frenkel pairs, nearly all in halides, and a like calculation of neutral oxygen vacancies was 0.8 eV off."}, "notes": ["Charges from +4 to −2 were calculated, in a supercell of 70 atoms whose images lie 11.0 Å apart. There, at one mean-value k-point, away from Γ, VASP relaxed 38 defect structures with PBEsol, and then, with r²SCAN+rVV10, the best at each charge that the defect held. A relaxation stops, often at its first step in the second functional, once it is predicted to gain under 4 meV more in the first or 8 meV in the second, and that gain is counted. One that runs out of steps may have up to 50 meV left. The size correction (after Kumagai and Oba) uses a static permittivity of 7.0 to 7.3 by axis. Of three sites it is on the one that is lowest at a charge of −2, by 0.02 and 0.09 eV in PBEsol. Its other charges were started only there, and on another site its levels may differ. Of the four sites that Mg has, only three were calculated.", "At a charge of 0 or above, the vacancy's holes can bond the anions around it in many ways. So further starting structures brought those anions together, or moved one towards the empty site. The most promising new structures, if any, were also relaxed in r²SCAN+rVV10, and count where it finds them clearly lower. A still lower one isn't ruled out.", "The remaining notes are on the crystal's structure and ground state.", "The gap in r²SCAN+rVV10 is typically 20 to 30% too narrow, by our tests."], "caution": "Some of these results are doubtful; see the notes after them.", "structure": {"cell": {"a": 4.146, "c": 50.966}, "sites": [["Mg", "3a", 0, 0, 0], ["Mg", "3a", 0, 0, 0.1979], ["Mg", "3a", 0, 0, 0.4011], ["Mg", "3a", 0, 0, 0.5989], ["Zn", "3a", 0, 0, 0.7994], ["Se", "3a", 0, 0, 0.1475], ["Se", "3a", 0, 0, 0.3508], ["Se", "3a", 0, 0, 0.5486], ["Se", "3a", 0, 0, 0.7514], ["Se", "3a", 0, 0, 0.9497]], "relaxed_in": "r²SCAN+rVV10", "starting_structure": "a calculated one from the Alexandria database"}, "values": {"host_band_gap_eV": 3.05, "stable_charges": null, "transition_levels": [{"charges": "0/-1", "above_valence_band_eV": null, "below_conduction_band_eV": null}, {"charges": "-1/-2", "above_valence_band_eV": 1.83, "below_conduction_band_eV": 1.21, "kind": "hole localised at the defect"}], "formation_energy_with_fermi_level_at_valence_band_top_eV": {"+2": 1.29, "0": null, "-1": 3.2, "-2": 5.03}, "formation_energy_with_fermi_level_in_mid_gap_eV": 1.67, "growth_for_these_energies": {"favours_the_defect": "most", "chemical_potentials_from_elements_at_0_K_eV": {"Mg": -2.88}, "in_equilibrium_with": ["the phases into which the crystal would decompose, in its place", "solid MgSe from the Materials Project", "solid MgSe₂ from the Materials Project"]}, "opposite_growth": {"chemical_potentials_from_elements_at_0_K_eV": {"Mg": -1.29}, "in_equilibrium_with": ["the phases into which the crystal would decompose, in its place", "elemental Zn", "solid MgSe from the Materials Project", "solid ZnSe from the Materials Project"], "adds_to_formation_energy_eV": 1.59}, "unpaired_electrons": {"-1": 1, "-2": 0}, "capture_of_a_carrier": {"charge_before": -1, "captures": "electron", "zero_phonon_line_eV": 1.21, "relaxation_energy_eV": 0.55, "mean_phonon_energy_meV": 27, "huang_rhys_factor": 20.5, "classical_barrier_to_nonradiative_capture_eV": 0.2, "emission_peak_if_radiative_eV": 0.66, "emission_width_at_300_K_eV": 0.42}}, "ground_state": {"method": "r²SCAN+rVV10", "program": "our DFT code", "energy_above_hull_meV_per_atom": 30, "magnetic_order": "none"}, "notes_on_the_results": {"notes": ["Aligned by the mean electrostatic potential, HSE06's valence-band top lies 0.35 eV below r²SCAN+rVV10's, and its conduction-band bottom 0.17 eV above r²SCAN+rVV10's, whose gap is 2.53 eV with the supercell's settings. Unless it is said below, a deep level stays put while those edges move, so its depth changes by that edge's shift.", "The level (0/−1) isn't given: a further hole may well be held like the one before it, but this method can't show how deeply. At the level (−1/−2) the hole is localised on a single Se (one with 2 Mg and 1 Zn neighbours). Its energy is taken from the orbital that it empties, in the distorted cell with that orbital filled, since r²SCAN would spread it out, and moves with the valence-band top from r²SCAN to HSE06.", "At a charge of −2, its 4 nearest Se (at first 2.55 Å away) move about 0.15 Å inwards. At a charge of +2, one Se atom nearby moves 3.2 Å, into the empty site, and then has 3 Se at 2.60 Å. At a charge of −1 the defect has the localised hole. 72% of its orbital is on one Se. The Se's bond to Zn, of 2.37 Å, lengthens by 0.10 Å, and its 2 bonds to Mg, of 2.49 Å, lengthen by 0.10 Å. The Se moves 0.34 Å relative to those neighbours.", "At a charge of +4 it or the atoms near it can rearrange, but the best such structure that was found misses being stable by 0.77 eV where it comes nearest: one Se atom nearby moves 2.6 Å, into the empty site, and then has 3 Se at 2.42 Å.", "These energies put the crystal 30 meV per atom above its competing phases of other formulas, which is within the functional's error, so it is taken as level with them, which narrows the chemical potentials' range or fixes them.", "At a charge of −1 the defect can capture an electron from the conduction-band bottom, which frees 1.21 eV. The atoms then move, by 4.4 amu^½ Å in mass-weighted distance, and give 0.55 eV to phonons, so the emission peaks at 0.66 eV. Of that relaxation, 0.13 eV is the correction for the cell's size, mostly for the ions' polarisation beyond it. The motion and its forces are only those within the cell. By the forces that set off that motion, the phonons' mean energy is 27 meV, and so the Huang–Rhys factor is 21. That makes the band 0.29 eV wide at half its height in the cold, and 0.42 eV at 300 K. The two states' parabolas cross 0.20 eV up, which is the classical barrier to capture without light. Any error in HSE06's gap passes into these energies. Stiff modes rule the phonons' mean energy, so the Huang–Rhys factor is a lower bound. In our tests in GaN, this method's emission peaks were 0.15 to 0.9 eV too low.", "These further numbers aren't settled. A state at a charge of 0 isn't counted, since this method can't put a further, loosely held hole on the same footing as the trapped first one. If it is counted, then by r²SCAN+rVV10's own states, at +4, +3, +2, +1, 0, −1 and −2, without the trapped one, (+2/0) lies 0.76 eV above the valence-band top, and (0/−1) lies 0.79 eV above the valence-band top.", "Whether a charge more positive than 0 is stable isn't known, since that turns on an energy that this method can't give.", "These numbers aren't settled, and are only for information. The charges that came out stable are +2, −1 and −2. With the Fermi level at the valence-band top, the formation energy came out at 2.06 eV at a charge of +4, 1.45 eV at +3 and 2.95 eV or less at 0. A bound isn't a run's energy, but that of the next charge with a weakly bound carrier added. Counted from the valence-band top, the runs put the level (+2/−1) at 0.64 eV.", "With the Fermi level less than 0.53 eV below the conduction-band bottom its energy is below zero, so it would form until it had pushed the Fermi level back.", "At a charge of +2 it has in effect become Se on Mg's site beside a vacancy of Se. No barrier to that change was calculated, so a plain vacancy may persist, with other levels. Only the nearest neighbours are listed, so longer bonds may be left out. HSE06 often makes so wide a gap too narrow, by a few tenths of an eV or, in the widest, by over 2 eV, so levels may lie further from one edge or both than is given, and one just inside the true gap may be missed. The edges' error also passes into the formation energies of charged states, and of those with a shallow or localised carrier."]}, "run_times": {"this_property": ["Our DFT code, r²SCAN single point, 2 runs (10 atoms): 6 s (49 k-points) and 10 s (196 k-points) on 4 vCPUs (AMD EPYC 9R45).", "Our DFT code, r²SCAN single point with band energies, 3 runs (10 atoms): from 6 s (49 k-points, bands at 3 k-points) to 13 s (49 k-points, bands at 28 k-points) on 4 vCPUs, summing to 28 s.", "Our DFT code, HSE06 single point (10 atoms, 49 k-points): 31 s on 16 vCPUs (Intel Xeon).", "Our DFT code, r²SCAN DFPT Γ-point phonons, permittivity and Born charges with their ground state (10 atoms, 100 k-points, further k-points of its own for the field's response): 3.6 min on 4 vCPUs (Intel Xeon).", "pydefect, finite-size charge corrections, 45 runs: 1 to 3 s each on 4 vCPUs, summing to 82 s.", "Its runs, timed or not, include those on the perfect crystal, and any on an element, but not those behind its hull of competing phases."]}}